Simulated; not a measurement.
{"formula": "Mo15Se19", "space_group": "P6_3/m", "property": "orbital make-up of the electronic states", "method": {"name": "r²SCAN, with Löwdin's projections of the states", "program": "our DFT code", "known_error": "In our tests on 61 crystals, our DFT code and VASP agreed within 0.05 eV on a centre and 1 point on a share nine times in ten, but another choice of orbitals often changes a share by 10 to 60% of itself, and typically moves a centre by 0.1 eV, or by 0.3 for an early metal's d and 0.7 for a metal's p."}, "notes": ["Our DFT code projects the states on free atoms' orbitals, made orthogonal by Löwdin's method, and our own script averages over energy, so counts and shares are approximate.", "A shell's centre is the mean energy of the middle 80% of its filled states, over all its element's atoms, and its marks are the means around their 10% and 90% points. Its count includes its share of the bonds, so a formally empty shell has one too.", "Energies are from the Fermi level, and states are counted down to −17 eV. A shell may have gaps between its marks, so its centre is a mean and needn't be a level. Weight in a distant band can pull a mark far out, and the centre too.", "Densities of states are of both spins, and are converged to about 5%, except beside narrow peaks and in dips. Those at the Fermi level are averaged over about 0.1 eV, so beside a steep edge they take in its tail.", "The rest of the states lies in shells that aren't named, such as most elements' outer s, or in no orbital, as between the atoms. Most metals' empty p shells aren't projected on, so their neighbours' counts and shares take in part of that weight.", "These states are calculated without spin–orbit coupling, which would split Se 4p."], "values": {"filled_shells": {"Mo 4d": {"electrons_per_atom": 5.2, "centre_eV": -2.44, "lower_mark_eV": -6.0, "upper_mark_eV": -0.5}, "Se 4p": {"electrons_per_atom": 4.3, "centre_eV": -3.13, "lower_mark_eV": -5.1, "upper_mark_eV": -1.0}}, "states_at_the_fermi_level_per_eV_per_atom": 0.5, "mean_states_per_eV_per_atom_in_ranges_from_the_fermi_level": {"−1.5 to 0 eV": 0.85, "−0.3 to 0 eV": 0.71, "0 to 0.3 eV": 0.55, "0 to 1.5 eV": 0.21}, "shares_at_the_fermi_level_percent": {"Mo 4d": 64, "Se 4p": 32, "the rest": 3}, "states_at_the_fermi_level_per_eV_per_atom_of_its_element": {"Mo 4d": 0.72, "Se 4p": 0.29}}, "structure": {"cell": {"a": 9.614, "c": 19.773}, "sites": [["Mo", "6h", 0.1684, 0.5119, 0.25], ["Mo", "12i", 0.018, 0.1674, 0.0591], ["Mo", "12i", 0.1838, 0.6842, 0.1342], ["Se", "4e", 0, 0, 0.1608], ["Se", "4f", "1/3", "2/3", 0.0322], ["Se", "6h", 0.0352, 0.6897, 0.25], ["Se", "12i", 0.0054, 0.373, 0.1444], ["Se", "12i", 0.0308, 0.3246, 0.5476]], "relaxed_in": "r²SCAN", "starting_structure": "a calculated one from the Materials Project"}, "ground_state": {"method": "r²SCAN", "program": "our DFT code", "energy_above_hull_meV_per_atom": 47, "magnetic_order": "none"}, "notes_on_the_results": {"notes": ["Within 1.5 eV of the Fermi level the density of states, per eV and atom and averaged over about 0.1 eV, is highest (1.12) at −0.95 eV. Unaveraged, it is under 0.002, as in a gap or a very light band, from about +0.59 to +0.94 eV."]}, "run_times": {"this_property": ["Our DFT code, r²SCAN single point with density of states (68 atoms, 75 k-points, 256-point k-mesh for the density of states): 11 min on 16 vCPUs (AMD EPYC)."]}}